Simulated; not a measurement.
{"material": "amorphous SiO₂/largely crystalline HfO₂ with an oxide layer of 75% Dy and 25% Ge", "family": "dipole layers between amorphous silica and largely crystalline hafnia", "design": {"dopant": "Ge", "codopant": "Dy", "share": 75}, "added_cations_1e14_per_cm2": {"Dy": 5.44, "Ge": 1.81}, "method": "Learned potentials made this structure. NEP89 quenched the two films, and PET-MAD relaxed them, and then, with every mass set to 25 u, melted the middle of the stack at 5000 K, held it at 3200 K for 4.5 ps, cooled it to 1400 K in 9 ps and then to 100 K, and relaxed it. r²SCAN in our DFT code at 500 eV (PAW, Γ point, dipole correction) then relaxed it for up to 12 steps, towards 0.12 eV/Å. Atoms tagged 0 stayed where the potentials put them, and those tagged 2 moved as one body. The undoped stacks' and crystalline oxides' values were calculated beforehand in our DFT code, with the same PAW files. A threshold shift is the vacuum step of a blank, which is the same stack with a layer of HfO₂, less this stack's. The learned potential is poor for open 4f shells, so it melted Y in place of Dy, and only the DFT relaxation tells the two apart. There Dy is trivalent, with its 4f electrons held in the core, so their levels are left out of the gap.", "check_against_measurements": "This method missed its check: for six elements, differences between mean shifts were 0.32 V off, where 0.25 was allowed and predicting no change gives 0.44. That supports a large change's direction, and not its size. The other quantities are unchecked. Measured with Dy alone, in other stacks: about −0.25 V from a 1 nm cap, of which an unknown share reached the interface (Van Elshocht et al., Journal of Vacuum Science and Technology B 27, 209, 2009). No measured shift was compared for Ge.", "limits": "There is no silicon channel, gate metal or fixed charge, and the layer was put at the interface by hand. The potentials have no explicit long-range electrostatics. PET-MAD's energies favour large dipoles more than r²SCAN's do, so it probably exaggerates differences between layers. The slab's free faces can set its gap. The melt's height is fixed by an assumed volume for each oxide, which the added thickness mostly repeats.", "note": "This is one small glass. Its step scatters from glass to glass by 0.6 to 1.2 V, depending on the layer, so only the mean of many is a prediction. A state's shares are as our DFT code divides it among the atoms, and another division would give other shares.", "caution": "Some of these results are doubtful; see the notes after them.", "zero_of_the_shifts": "The blank only adds HfO₂ to HfO₂, which should shift nothing, yet its vacuum step lies 0.26 ± 0.05 V from that of the stack with no layer, for an unknown cause. So the zero of these shifts is unsure by about that much, and those from the blank were mostly more negative than the measured ones.", "threshold_shift_of_all_cells_V": {"mean": -0.312, "standard_error": 0.073, "cells": 125, "mean_from_the_stack_with_no_layer": -0.043}, "r2SCAN": {"vacuum_step_hafnia_less_silica_eV": -0.533, "slab_gap_eV": 4.32, "highest_filled_state_shares": {"Si": 0.02, "O": 0.95, "Hf": 0.01, "Ge": 0.0, "Dy": 0.01}, "lowest_empty_state_shares": {"Si": 0.02, "O": 0.5, "Hf": 0.44, "Ge": 0.02, "Dy": 0.02}, "threshold_shift_V": -1.072, "largest_force_left_eV_per_angstrom": 0.075, "dopants": {"Dy": {"effective_coordination_number": 5.59, "oxygen_bond_angstrom": 2.283, "share_of_its_oxygens_on_Si": 0.58, "share_of_its_oxygens_on_Hf": 0.42}, "Ge": {"effective_coordination_number": 3.88, "oxygen_bond_angstrom": 1.754, "share_of_its_oxygens_on_Si": 0.5, "share_of_its_oxygens_on_Hf": 0.25}}, "Si_O_Si_bridges": 40, "oxygens_on_one_Si": 16, "O_O_bonds": 0}, "structure_from_the_learned_potentials": {"cell_angstrom": [10.5, 10.5, 30.0], "elements": "Si Si O O Si O O Si O Si Si Si O O O O Si Si O O O O Si O O O O O Si O Si O O O O O Si O Si O Si O O O O O O O O O Si O Si Si Si Si O Si O O O O O Si Si O O O O O O Si O Hf O Hf O O O O O O O O O Hf O Hf Hf O O O O O O Hf Hf O Hf Hf O O O O O O Hf Hf O Hf Hf Hf O O Hf O Hf O O Hf O Hf O O Hf Hf O Hf O O O O O O Hf O O O O Hf O Hf O O O Ge Ge Dy Dy Dy O O O O O O O Dy O O O Dy O O Dy", "tags": "011000010001101000101101010110100101011010111000000101110001111011010101222121111121211212211212111121122221112122212222222212112221112211221111111111111111111111111", "positions_angstrom": [[4.136, 7.156, 6.669], [5.786, 8.358, 17.859], [5.155, 3.161, 11.096], [8.192, 3.64, 8.988], [0.783, 10.255, 6.321], [3.46, 0.611, 9.353], [5.888, 6.121, 8.888], [6.0, 5.331, 14.508], [10.328, 5.417, 8.266], [1.398, 2.364, 6.815], [1.23, 7.497, 6.24], [7.076, 7.941, 13.381], [7.924, 8.449, 14.657], [1.045, 3.868, 6.391], [2.667, 2.747, 10.484], [9.166, 0.664, 9.186], [3.33, 0.616, 7.746], [4.938, 7.411, 9.285], [6.106, 9.218, 13.103], [4.761, 0.127, 7.207], [7.617, 2.768, 11.575], [5.891, 6.806, 13.69], [5.347, 4.935, 7.866], [3.308, 0.559, 11.994], [4.253, 4.158, 8.775], [4.231, 7.992, 18.189], [7.31, 9.97, 7.422], [1.521, 6.539, 10.055], [9.082, 6.599, 11.369], [4.71, 5.647, 6.55], [8.591, 3.577, 10.55], [0.608, 2.029, 8.196], [0.932, 1.259, 5.686], [1.064, 0.702, 10.453], [3.703, 7.352, 8.228], [3.391, 5.074, 11.155], [5.804, 9.42, 7.491], [7.473, 5.425, 15.223], [0.975, 6.815, 13.42], [8.168, 1.87, 7.041], [10.462, 1.552, 9.615], [9.794, 10.191, 6.918], [0.612, 8.19, 14.112], [5.776, 1.622, 13.192], [2.369, 7.166, 12.474], [0.265, 6.257, 5.797], [1.03, 7.616, 7.87], [5.348, 8.243, 6.422], [2.071, 10.156, 7.34], [5.714, 8.797, 8.994], [7.937, 3.423, 7.414], [10.012, 2.798, 10.55], [8.584, 0.428, 7.665], [2.619, 1.133, 10.63], [3.889, 3.787, 10.328], [2.786, 6.543, 11.022], [6.418, 3.913, 7.237], [10.377, 4.962, 6.704], [2.784, 7.264, 5.812], [4.148, 7.453, 10.718], [10.35, 6.442, 12.319], [8.586, 5.1, 11.063], [9.528, 0.465, 17.894], [0.256, 6.779, 9.035], [6.194, 2.978, 12.327], [7.92, 7.466, 12.079], [2.973, 2.084, 7.116], [9.534, 7.306, 9.946], [0.846, 8.879, 5.47], [1.328, 5.542, 14.293], [8.918, 4.305, 6.459], [0.043, 1.091, 15.21], [3.535, 0.333, 24.466], [10.154, 7.331, 23.002], [6.021, 2.082, 22.702], [8.812, 5.518, 20.449], [6.018, 5.581, 22.709], [4.288, 7.396, 20.858], [9.298, 6.85, 16.927], [7.482, 4.48, 17.805], [7.452, 6.953, 20.122], [9.906, 7.302, 20.895], [0.769, 9.079, 22.71], [10.043, 3.819, 20.968], [0.767, 5.582, 22.716], [0.465, 7.254, 18.565], [2.11, 0.272, 20.758], [2.242, 2.082, 24.094], [5.724, 0.651, 18.291], [8.783, 3.83, 24.471], [8.744, 2.087, 22.507], [4.735, 0.355, 20.811], [9.666, 0.406, 20.747], [3.497, 2.088, 22.51], [9.642, 2.905, 18.737], [10.154, 3.831, 22.999], [3.236, 1.892, 20.253], [6.198, 4.237, 13.315], [1.022, 3.891, 18.77], [8.725, 2.331, 20.445], [6.019, 9.08, 22.707], [4.052, 10.466, 14.583], [9.624, 8.794, 18.889], [3.495, 9.079, 22.514], [3.532, 3.831, 24.469], [8.741, 5.58, 22.514], [2.24, 5.58, 24.099], [0.544, 0.097, 19.276], [6.717, 1.443, 16.646], [8.341, 8.652, 20.355], [2.24, 9.08, 24.097], [8.648, 1.997, 17.235], [8.783, 0.334, 24.461], [8.782, 7.331, 24.472], [7.49, 9.08, 24.095], [10.101, 5.435, 18.918], [10.158, 0.332, 22.994], [6.342, 3.83, 24.52], [3.492, 5.58, 22.512], [7.491, 2.082, 24.091], [3.532, 7.33, 24.467], [4.907, 0.332, 22.996], [6.344, 0.333, 24.52], [1.092, 3.83, 24.526], [3.574, 5.53, 20.349], [7.489, 5.58, 24.097], [6.55, 7.103, 17.268], [5.984, 3.828, 19.151], [1.094, 0.332, 24.52], [1.092, 7.333, 24.53], [6.341, 7.332, 24.523], [2.345, 3.78, 20.304], [4.673, 2.357, 18.717], [3.77, 0.0, 18.493], [4.904, 3.831, 22.995], [8.744, 9.077, 22.512], [4.82, 3.881, 20.876], [1.687, 8.878, 19.241], [0.77, 2.083, 22.707], [4.904, 7.329, 22.996], [1.561, 1.836, 18.863], [3.502, 9.242, 20.228], [4.688, 5.259, 18.671], [7.471, 3.971, 20.558], [9.003, 0.442, 15.181], [3.956, 1.333, 13.483], [7.81, 5.942, 16.871], [3.391, 6.092, 16.893], [2.922, 9.43, 16.618], [9.926, 8.691, 15.772], [6.546, 9.27, 19.067], [0.954, 10.454, 16.005], [0.808, 1.686, 13.96], [10.25, 2.506, 16.078], [3.63, 7.815, 15.391], [3.383, 2.841, 13.962], [5.692, 9.592, 16.747], [6.755, 0.015, 14.898], [4.768, 5.137, 15.478], [2.088, 6.07, 19.097], [1.926, 4.285, 17.041], [1.588, 3.546, 14.931], [7.239, 1.812, 19.138], [1.343, 7.746, 16.88], [4.057, 8.43, 13.486]]}, "structure_after_r2SCAN": {"cell_angstrom": [10.5, 10.5, 30.0], "elements": "Si Si O O Si O O Si O Si Si Si O O O O Si Si O O O O Si O O O O O Si O Si O O O O O Si O Si O Si O O O O O O O O O Si O Si Si Si Si O Si O O O O O Si Si O O O O O O Si O Hf O Hf O O O O O O O O O Hf O Hf Hf O O O O O O Hf Hf O Hf Hf O O O O O O Hf Hf O Hf Hf Hf O O Hf O Hf O O Hf O Hf O O Hf Hf O Hf O O O O O O Hf O O O O Hf O Hf O O O Ge Ge Dy Dy Dy O O O O O O O Dy O O O Dy O O Dy", "tags": "011000010001101000101101010110100101011010111000000101110001111011010101222121111121211212211212111121122221112122212222222212112221112211221111111111111111111111111", "positions_angstrom": [[4.136, 7.156, 6.669], [5.842, 8.601, 17.565], [5.165, 3.158, 11.004], [8.192, 3.64, 8.988], [0.783, 10.255, 6.321], [3.46, 0.611, 9.353], [5.888, 6.121, 8.888], [6.001, 5.52, 14.289], [10.328, 5.417, 8.266], [1.398, 2.364, 6.815], [1.23, 7.497, 6.24], [7.073, 8.103, 13.219], [7.922, 8.649, 14.476], [1.045, 3.868, 6.391], [2.647, 2.768, 10.458], [9.166, 0.664, 9.186], [3.33, 0.616, 7.746], [4.938, 7.411, 9.285], [6.135, 9.382, 12.86], [4.761, 0.127, 7.207], [7.644, 2.822, 11.552], [5.861, 6.995, 13.495], [5.347, 4.935, 7.866], [3.328, 0.596, 11.96], [4.253, 4.158, 8.775], [4.282, 8.274, 17.912], [7.31, 9.97, 7.422], [1.533, 6.506, 10.028], [9.123, 6.64, 11.359], [4.71, 5.647, 6.55], [8.632, 3.614, 10.537], [0.608, 2.029, 8.196], [0.932, 1.259, 5.686], [1.062, 0.693, 10.437], [3.703, 7.352, 8.228], [3.4, 5.096, 11.158], [5.804, 9.42, 7.491], [7.506, 5.633, 14.938], [0.998, 7.023, 13.371], [8.168, 1.87, 7.041], [10.46, 1.553, 9.614], [9.794, 10.191, 6.918], [0.589, 8.455, 13.889], [5.78, 1.752, 13.124], [2.371, 7.285, 12.39], [0.265, 6.257, 5.797], [1.03, 7.616, 7.87], [5.348, 8.243, 6.422], [2.071, 10.156, 7.34], [5.714, 8.797, 8.994], [7.937, 3.423, 7.414], [10.04, 2.816, 10.534], [8.584, 0.428, 7.665], [2.606, 1.156, 10.611], [3.872, 3.805, 10.318], [2.79, 6.564, 11.003], [6.418, 3.913, 7.237], [10.377, 4.962, 6.704], [2.784, 7.264, 5.812], [4.153, 7.478, 10.706], [10.374, 6.467, 12.332], [8.653, 5.139, 11.028], [9.596, 0.714, 17.501], [0.256, 6.779, 9.035], [6.202, 3.077, 12.24], [7.949, 7.532, 11.983], [2.973, 2.084, 7.116], [9.564, 7.354, 9.936], [0.846, 8.879, 5.47], [1.437, 5.848, 14.34], [8.918, 4.305, 6.459], [0.11, 1.324, 14.85], [3.605, 0.601, 24.113], [10.225, 7.599, 22.65], [6.091, 2.349, 22.35], [8.87, 5.78, 20.098], [6.089, 5.848, 22.357], [4.37, 7.657, 20.523], [9.321, 7.12, 16.635], [7.572, 4.737, 17.505], [7.549, 7.228, 19.752], [9.997, 7.565, 20.529], [0.84, 9.347, 22.357], [10.124, 4.081, 20.608], [0.838, 5.85, 22.363], [0.517, 7.51, 18.276], [2.178, 0.537, 20.414], [2.312, 2.35, 23.742], [5.798, 0.912, 17.962], [8.854, 4.098, 24.118], [8.815, 2.354, 22.154], [4.816, 0.62, 20.46], [9.731, 0.662, 20.389], [3.568, 2.356, 22.158], [9.718, 3.129, 18.404], [10.225, 4.099, 22.647], [3.314, 2.147, 19.904], [6.179, 4.41, 13.108], [1.079, 4.144, 18.515], [8.786, 2.594, 20.103], [6.09, 9.348, 22.354], [4.056, 10.642, 14.48], [9.692, 9.077, 18.529], [3.566, 9.347, 22.161], [3.603, 4.098, 24.116], [8.812, 5.848, 22.161], [2.311, 5.848, 23.746], [0.621, 0.368, 18.93], [6.8, 1.696, 16.313], [8.424, 8.932, 20.005], [2.311, 9.347, 23.745], [8.71, 2.267, 16.901], [8.854, 0.601, 24.108], [8.852, 7.599, 24.12], [7.56, 9.347, 23.742], [10.161, 5.682, 18.571], [10.228, 0.599, 22.641], [6.413, 4.098, 24.167], [3.562, 5.848, 22.16], [7.562, 2.35, 23.738], [3.602, 7.598, 24.115], [4.978, 0.599, 22.643], [6.415, 0.601, 24.168], [1.162, 4.097, 24.174], [3.654, 5.797, 20.01], [7.56, 5.847, 23.745], [6.55, 7.318, 16.959], [6.04, 4.097, 18.813], [1.165, 0.6, 24.168], [1.162, 7.601, 24.177], [6.412, 7.599, 24.17], [2.439, 4.036, 19.994], [4.754, 2.62, 18.373], [3.843, 0.282, 18.171], [4.974, 4.098, 22.642], [8.814, 9.345, 22.159], [4.907, 4.153, 20.533], [1.766, 9.154, 18.886], [0.84, 2.351, 22.354], [4.975, 7.597, 22.644], [1.639, 2.1, 18.535], [3.577, 9.501, 19.887], [4.751, 5.524, 18.337], [7.544, 4.232, 20.212], [9.087, 0.654, 14.787], [3.946, 1.5, 13.401], [7.852, 6.205, 16.568], [3.389, 6.337, 16.597], [2.941, 9.669, 16.367], [9.937, 9.004, 15.573], [6.623, 9.515, 18.762], [1.022, 10.733, 15.7], [0.917, 1.921, 13.626], [10.277, 2.752, 15.696], [3.655, 8.039, 15.136], [3.45, 3.062, 13.766], [5.791, 9.829, 16.456], [6.835, 0.215, 14.631], [4.791, 5.312, 15.274], [2.149, 6.336, 18.786], [2.011, 4.471, 16.802], [1.648, 3.776, 14.735], [7.313, 2.048, 18.809], [1.358, 8.014, 16.589], [4.062, 8.684, 13.241]]}, "notes_on_the_results": {"known_limit": "Where our DFT code holds a lanthanide's 4f shell in the core, it uses pslibrary's PAW files with an added f projector. That projector was set by agreement with VASP, so a repeat in VASP isn't wholly independent. "}, "run_times": ["melt and quench of 2 cells with the learned potential PET-MAD, 64 runs (165 atoms): 2,456 to 5,057 s each on 4 vCPUs (AMD EPYC, Intel Xeon).", "r²SCAN relaxation in our DFT code, 128 runs (165 atoms): 150 to 1,393 s each on 16 vCPUs (AMD EPYC, Intel Xeon).", "HSE06 single point in our DFT code, 3 runs (165 atoms): 461 to 1,679 s each on 16 vCPUs (AMD EPYC, Intel Xeon)."]}